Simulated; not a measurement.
{"material": "amorphous Zr₀.₇Si₀.₃O₂ on SiGe", "family": "amorphous insulators on silicon, germanium and other cubic channels", "design": {"channel": "SiGe", "host": "Zr", "guest": "Si", "share": 0.3, "nitrogen": 0}, "what": "one periodic stack of amorphous Zr₀.₇Si₀.₃O₂ and SiGe(001), with two interfaces", "formula": "Zr28Ge44O96Si56", "method": "A stack is periodic, with two abrupt interfaces on SiGe(001), and has no native oxide, interlayer, hydrogen or fixed charge. The insulator has just enough extra anions to take the electrons of the faces' cut bonds. The channel is an unstrained, ordered cell of eight atoms, and not a random alloy. The insulator was melted and quenched between the faces by the learned potential PET-MAD, with every mass set to 25 u, under restraints that keep the channel whole, its back bonds free of anions, the anions apart and the film unpolarised. Then r²SCAN relaxed it for up to about eight steps at one k-point, with the channel's inner planes held, and lined up the two sides by the potentials at their atoms. The insulator's edges are medians over 6 cells of the glass alone, which PET-MAD quenched and r²SCAN relaxed. They are from PBE0 with 1/ε∞ of exact exchange, in one snapshot of PET-MAD's zero-point and 300 K vibrations. The channel's edges are HSE06's at r²SCAN's lattice, with the valence edge raised as spin–orbit coupling raises r²SCAN's. The code is our DFT code, but for the channel's lattice and spin–orbit shift and the glass's ε∞, which are VASP's.", "check_against_measurements": {"summary": "This method failed its check, against internal photoemission from one group on 12 channels and photoemission from seven groups on silicon. Between channels, a change in the insulator's conduction edge over the channel's valence edge was 0.68 eV off (root mean square), where 0.5 was allowed and predicting no change gives 0.70. A change of insulator was 0.69 eV off for electrons, against 0.64, and 0.87 for holes, against 0.92. Without silica, both were about twice as far off as predicting no change. Against internal photoemission, the conduction edges of insulators other than silica lay 0.5 eV too low on silicon, on average, and 0.5 eV too high on germanium. Barriers for holes were 0.7 eV too high on average, and Al₂O₃'s and HfO₂'s on silicon 0.9 to 2.3 eV too high. Nine of the alloy channels weren't compared, SiGe among them. The channel's gap, which the barrier for electrons subtracts, is unchecked, as are the density, the permittivity and the bonds.", "properties": {}}, "caveats": ["The potential feels no long-range field, and it sets where the ions near the interface end up, and so the interface's dipole. Melting eight pairs again in r²SCAN moved their mean barriers by up to 0.7 eV, and the standard errors leave that out.", "A stack has a gap if r²SCAN gives it over 0.3 eV at its one k-point. The others are averaged in, and the mean is unsound if they are the majority.", "By our own rule, a cell is partly crystallised if its cations' strongest Bragg peak is over half a perfect crystal's. Glassy ones have 0.15 to 0.4 of it, and some lie between.", "The hybrid's gaps of these glasses can miss those of real films by about 2 eV either way. Silica's is 9.9 eV against a measured 8.9 (Afanas'ev and Stesmans, 2000)."], "this_stack": {"electron_barrier_ev": 1.952, "hole_barrier_ev": 3.392, "r2scan_gap_at_one_k_point_ev": 0.346}, "mean_of_all_stacks": {"electron_barrier_ev": 1.697, "hole_barrier_ev": 3.646, "percent_with_a_gap": 90.0}, "partly_crystallised": false, "strongest_bragg_peak_of_the_cations": 0.342, "mean_atom_of_the_channel_faces": {"bonds_to_insulator_anions": 2.062, "bonds_to_insulator_cations": 0.0, "bonds_along_the_face": 0.0, "share_with_under_four_bonds": 0.125}, "largest_force_left_ev_angstrom": 0.908, "quench_ps": 13.8, "structure_from_learned_potential": {"lattice_angstrom": [[11.106, 0.0, 0.0], [0.0, 11.106, 0.0], [0.0, 0.0, 31.416]], "sites_fractional": [["Si", 0.0457, 0.0415, 0.4487], ["Ge", 0.2573, 0.2468, 0.431], ["Si", 0.9853, 0.4841, 0.4349], ["Ge", 0.2595, 0.756, 0.4412], ["Si", 0.4801, 0.9658, 0.442], ["Ge", 0.7742, 0.2803, 0.4381], ["Si", 0.5255, 0.5198, 0.4399], ["Ge", 0.7449, 0.7195, 0.456], ["Si", 0.1261, 0.3802, 0.3929], ["Ge", 0.3907, 0.1121, 0.3942], ["Si", 0.1225, 0.8833, 0.4006], ["Ge", 0.3901, 0.6318, 0.3953], ["Si", 0.618, 0.3745, 0.3962], ["Ge", 0.8906, 0.1244, 0.4015], ["Si", 0.634, 0.8688, 0.4025], ["Ge", 0.8749, 0.6287, 0.3957], ["Si", 0.0041, 0.2493, 0.3529], ["Ge", 0.2468, 0.9993, 0.353], ["Si", 0.0037, 0.7551, 0.3551], ["Ge", 0.2542, 0.5075, 0.3528], ["Si", 0.504, 0.2478, 0.3524], ["Ge", 0.7512, 0.0013, 0.3573], ["Si", 0.5136, 0.7584, 0.3531], ["Ge", 0.7448, 0.5022, 0.3531], ["Si", 0.1223, 0.125, 0.3093], ["Ge", 0.3778, 0.375, 0.3093], ["Si", 0.1223, 0.625, 0.3093], ["Ge", 0.3778, 0.875, 0.3093], ["Si", 0.6223, 0.125, 0.3093], ["Ge", 0.8778, 0.375, 0.3093], ["Si", 0.6223, 0.625, 0.3093], ["Ge", 0.8778, 0.875, 0.3093], ["Si", 0.0027, 0.0, 0.2651], ["Ge", 0.2472, 0.25, 0.2651], ["Si", 0.0027, 0.5, 0.2651], ["Ge", 0.2472, 0.75, 0.2651], ["Si", 0.5027, 0.0, 0.2651], ["Ge", 0.7472, 0.25, 0.2651], ["Si", 0.5027, 0.5, 0.2651], ["Ge", 0.7472, 0.75, 0.2651], ["Si", 0.1223, 0.375, 0.221], ["Ge", 0.3778, 0.125, 0.221], ["Si", 0.1223, 0.875, 0.221], ["Ge", 0.3778, 0.625, 0.221], ["Si", 0.6223, 0.375, 0.221], ["Ge", 0.8778, 0.125, 0.221], ["Si", 0.6223, 0.875, 0.221], ["Ge", 0.8778, 0.625, 0.221], ["Si", 0.0027, 0.25, 0.1768], ["Ge", 0.2472, 0.0, 0.1768], ["Si", 0.0027, 0.75, 0.1768], ["Ge", 0.2472, 0.5, 0.1768], ["Si", 0.5027, 0.25, 0.1768], ["Ge", 0.7472, 0.0, 0.1768], ["Si", 0.5027, 0.75, 0.1768], ["Ge", 0.7472, 0.5, 0.1768], ["Si", 0.1223, 0.125, 0.1326], ["Ge", 0.3778, 0.375, 0.1326], ["Si", 0.1223, 0.625, 0.1326], ["Ge", 0.3778, 0.875, 0.1326], ["Si", 0.6223, 0.125, 0.1326], ["Ge", 0.8778, 0.375, 0.1326], ["Si", 0.6223, 0.625, 0.1326], ["Ge", 0.8778, 0.875, 0.1326], ["Si", 0.0062, 0.0004, 0.0873], ["Ge", 0.2464, 0.2487, 0.0841], ["Si", 0.0037, 0.5035, 0.0862], ["Ge", 0.2433, 0.7495, 0.0865], ["Si", 0.4977, 0.0057, 0.0886], ["Ge", 0.7537, 0.2428, 0.0897], ["Si", 0.504, 0.4988, 0.0878], ["Ge", 0.7454, 0.7465, 0.0875], ["Si", 0.1168, 0.3751, 0.0399], ["Ge", 0.3849, 0.1241, 0.037], ["Si", 0.1112, 0.8691, 0.0393], ["Ge", 0.3846, 0.6303, 0.0448], ["Si", 0.6218, 0.3604, 0.0468], ["Ge", 0.9013, 0.1434, 0.0442], ["Si", 0.617, 0.8794, 0.0474], ["Ge", 0.88, 0.631, 0.04], ["Si", 0.9877, 0.2946, 0.9835], ["Ge", 0.2693, 0.9657, 0.996], ["Si", 0.9501, 0.7917, 0.9915], ["Ge", 0.2559, 0.5091, 0.0001], ["Si", 0.5514, 0.2141, 0.9955], ["Ge", 0.758, 0.0078, 0.0117], ["Si", 0.4904, 0.771, 0.0003], ["Ge", 0.7608, 0.4715, 0.0039], ["O", 0.0185, 0.3916, 0.7097], ["O", 0.8633, 0.1986, 0.8249], ["O", 0.7127, 0.6412, 0.5683], ["Zr", 0.4456, 0.9833, 0.7503], ["Zr", 0.9984, 0.2088, 0.7073], ["O", 0.5759, 0.7101, 0.9659], ["O", 0.6391, 0.7612, 0.7232], ["O", 0.3036, 0.6207, 0.8137], ["O", 0.2305, 0.5391, 0.7168], ["O", 0.3336, 0.0457, 0.6333], ["O", 0.2681, 0.8312, 0.6103], ["Zr", 0.5652, 0.6265, 0.5276], ["O", 0.5661, 0.4267, 0.544], ["O", 0.4812, 0.1994, 0.5405], ["Zr", 0.1298, 0.4051, 0.5777], ["Zr", 0.516, 0.4536, 0.6634], ["Zr", 0.1611, 0.1487, 0.9136], ["O", 0.9597, 0.5428, 0.5489], ["Zr", 0.1248, 0.5028, 0.669], ["O", 0.4243, 0.6954, 0.5572], ["O", 0.8759, 0.4192, 0.8918], ["O", 0.6109, 0.2488, 0.8659], ["O", 0.0796, 0.5511, 0.8938], ["O", 0.1563, 0.1525, 0.6747], ["Zr", 0.842, 0.5036, 0.5968], ["O", 0.4258, 0.3934, 0.7843], ["Zr", 0.1485, 0.7353, 0.8273], ["O", 0.1753, 0.109, 0.8515], ["O", 0.6199, 0.3639, 0.7004], ["O", 0.4498, 0.5223, 0.4845], ["Zr", 0.5456, 0.4129, 0.8352], ["O", 0.0662, 0.0618, 0.5911], ["O", 0.0169, 0.2676, 0.5529], ["O", 0.204, 0.3609, 0.635], ["Zr", 0.242, 0.685, 0.5686], ["Zr", 0.9594, 0.5279, 0.753], ["O", 0.5085, 0.1351, 0.7855], ["Zr", 0.3438, 0.8685, 0.9007], ["O", 0.8337, 0.6971, 0.6328], ["O", 0.8152, 0.6266, 0.7513], ["O", 0.6492, 0.1098, 0.983], ["Si", 0.4415, 0.0581, 0.5314], ["O", 0.0448, 0.4018, 0.9525], ["O", 0.8432, 0.217, 0.7426], ["Zr", 0.8447, 0.8493, 0.8464], ["O", 0.4355, 0.0176, 0.8877], ["O", 0.6577, 0.5709, 0.457], ["Zr", 0.3325, 0.2239, 0.6592], ["O", 0.1059, 0.8619, 0.7845], ["O", 0.36, 0.4528, 0.9617], ["O", 0.4956, 0.9739, 0.5681], ["O", 0.1626, 0.5883, 0.6126], ["O", 0.1447, 0.9296, 0.7052], ["O", 0.1815, 0.6221, 0.9697], ["O", 0.2975, 0.0427, 0.5273], ["Si", 0.9351, 0.755, 0.6676], ["O", 0.7856, 0.8395, 0.7864], ["O", 0.3841, 0.3576, 0.702], ["O", 0.9903, 0.7328, 0.9461], ["Si", 0.993, 0.6413, 0.5113], ["Zr", 0.137, 0.1222, 0.5359], ["O", 0.527, 0.2878, 0.9499], ["Zr", 0.4528, 0.7386, 0.8179], ["O", 0.8892, 0.3864, 0.4528], ["Zr", 0.388, 0.3725, 0.5284], ["O", 0.8481, 0.8936, 0.9817], ["O", 0.5235, 0.9168, 0.8067], ["O", 0.8406, 0.3354, 0.9796], ["Zr", 0.0738, 0.2116, 0.8178], ["O", 0.4744, 0.7441, 0.8872], ["Si", 0.807, 0.2869, 0.7854], ["O", 0.0624, 0.0967, 0.7607], ["O", 0.5959, 0.788, 0.624], ["O", 0.9831, 0.4343, 0.624], ["O", 0.341, 0.3122, 0.4719], ["O", 0.4483, 0.134, 0.7061], ["O", 0.6561, 0.4803, 0.8799], ["O", 0.0521, 0.5569, 0.4731], ["Zr", 0.6586, 0.2568, 0.5462], ["O", 0.0773, 0.3057, 0.877], ["O", 0.1876, 0.751, 0.8984], ["O", 0.1468, 0.1512, 0.4583], ["Zr", 0.5499, 0.0763, 0.8453], ["Zr", 0.6249, 0.6449, 0.9083], ["Si", 0.7741, 0.7642, 0.743], ["Zr", 0.5133, 0.2785, 0.7418], ["O", 0.8994, 0.3987, 0.7909], ["O", 0.2996, 0.2418, 0.9306], ["O", 0.9981, 0.6333, 0.6885], ["O", 0.2437, 0.2723, 0.5534], ["O", 0.759, 0.1182, 0.5689], ["O", 0.9074, 0.1639, 0.657], ["O", 0.0354, 0.1744, 0.9592], ["Zr", 0.1531, 0.9735, 0.6442], ["O", 0.7401, 0.7543, 0.8855], ["O", 0.8159, 0.181, 0.9082], ["O", 0.4484, 0.3295, 0.6227], ["O", 0.6961, 0.5028, 0.9538], ["O", 0.4631, 0.8805, 0.6872], ["O", 0.4181, 0.3985, 0.882], ["Zr", 0.9029, 0.1811, 0.5952], ["O", 0.2254, 0.9889, 0.9406], ["O", 0.3713, 0.8729, 0.4494], ["O", 0.0194, 0.843, 0.6407], ["O", 0.1048, 0.7223, 0.5289], ["Si", 0.1456, 0.9712, 0.7544], ["Si", 0.1087, 0.6605, 0.9276], ["Zr", 0.7278, 0.341, 0.9142], ["O", 0.0191, 0.0161, 0.498], ["O", 0.9408, 0.0076, 0.8645], ["Si", 0.016, 0.4204, 0.9021], ["O", 0.633, 0.7638, 0.4947], ["O", 0.6665, 0.3271, 0.7877], ["O", 0.2619, 0.5028, 0.5452], ["Si", 0.8337, 0.1056, 0.866], ["O", 0.98, 0.7436, 0.8475], ["O", 0.8596, 0.8205, 0.7053], ["Si", 0.4984, 0.7481, 0.7095], ["Zr", 0.4376, 0.8925, 0.6199], ["O", 0.5549, 0.595, 0.821], ["O", 0.2829, 0.0123, 0.7652], ["O", 0.6678, 0.5447, 0.6358], ["Si", 0.6896, 0.6838, 0.6185], ["O", 0.3029, 0.8436, 0.8395], ["O", 0.7128, 0.2494, 0.4882], ["O", 0.4687, 0.627, 0.6837], ["O", 0.3848, 0.8537, 0.9751], ["O", 0.7853, 0.3413, 0.5844], ["Si", 0.3986, 0.3477, 0.9292], ["O", 0.1639, 0.3326, 0.7867], ["O", 0.7202, 0.0176, 0.8537], ["Zr", 0.2614, 0.4821, 0.7746], ["O", 0.5121, 0.0309, 0.4864], ["O", 0.8762, 0.7111, 0.4925], ["O", 0.0922, 0.586, 0.7878], ["O", 0.4212, 0.7733, 0.7528]]}, "structure_after_r2scan": {"lattice_angstrom": [[11.106, 0.0, 0.0], [0.0, 11.106, 0.0], [0.0, 0.0, 31.416]], "sites_fractional": [["Si", 0.0415, 0.0327, 0.4452], ["Ge", 0.2493, 0.243, 0.4291], ["Si", 0.9776, 0.4802, 0.4406], ["Ge", 0.2546, 0.755, 0.4518], ["Si", 0.4761, 0.9663, 0.445], ["Ge", 0.7555, 0.2832, 0.4504], ["Si", 0.5219, 0.5252, 0.4381], ["Ge", 0.7284, 0.7216, 0.4618], ["Si", 0.1173, 0.3812, 0.3938], ["Ge", 0.3872, 0.1085, 0.394], ["Si", 0.127, 0.8743, 0.4019], ["Ge", 0.374, 0.6354, 0.399], ["Si", 0.616, 0.3705, 0.3989], ["Ge", 0.8779, 0.1294, 0.4067], ["Si", 0.6297, 0.8714, 0.4023], ["Ge", 0.8794, 0.6258, 0.3956], ["Si", 0.9958, 0.2477, 0.3547], ["Ge", 0.2435, 0.9935, 0.3532], ["Si", 0.0053, 0.7562, 0.355], ["Ge", 0.2515, 0.5058, 0.3537], ["Si", 0.5034, 0.2461, 0.3532], ["Ge", 0.7516, 0.0025, 0.3581], ["Si", 0.5058, 0.7511, 0.3551], ["Ge", 0.7438, 0.4983, 0.3546], ["Si", 0.1223, 0.125, 0.3093], ["Ge", 0.3778, 0.375, 0.3093], ["Si", 0.1223, 0.625, 0.3093], ["Ge", 0.3778, 0.875, 0.3093], ["Si", 0.6223, 0.125, 0.3093], ["Ge", 0.8778, 0.375, 0.3093], ["Si", 0.6223, 0.625, 0.3093], ["Ge", 0.8778, 0.875, 0.3093], ["Si", 0.0027, 0.0, 0.2651], ["Ge", 0.2472, 0.25, 0.2651], ["Si", 0.0027, 0.5, 0.2651], ["Ge", 0.2472, 0.75, 0.2651], ["Si", 0.5027, 0.0, 0.2651], ["Ge", 0.7472, 0.25, 0.2651], ["Si", 0.5027, 0.5, 0.2651], ["Ge", 0.7472, 0.75, 0.2651], ["Si", 0.1223, 0.375, 0.221], ["Ge", 0.3778, 0.125, 0.221], ["Si", 0.1223, 0.875, 0.221], ["Ge", 0.3778, 0.625, 0.221], ["Si", 0.6223, 0.375, 0.221], ["Ge", 0.8778, 0.125, 0.221], ["Si", 0.6223, 0.875, 0.221], ["Ge", 0.8778, 0.625, 0.221], ["Si", 0.0027, 0.25, 0.1768], ["Ge", 0.2472, 0.0, 0.1768], ["Si", 0.0027, 0.75, 0.1768], ["Ge", 0.2472, 0.5, 0.1768], ["Si", 0.5027, 0.25, 0.1768], ["Ge", 0.7472, 0.0, 0.1768], ["Si", 0.5027, 0.75, 0.1768], ["Ge", 0.7472, 0.5, 0.1768], ["Si", 0.1223, 0.125, 0.1326], ["Ge", 0.3778, 0.375, 0.1326], ["Si", 0.1223, 0.625, 0.1326], ["Ge", 0.3778, 0.875, 0.1326], ["Si", 0.6223, 0.125, 0.1326], ["Ge", 0.8778, 0.375, 0.1326], ["Si", 0.6223, 0.625, 0.1326], ["Ge", 0.8778, 0.875, 0.1326], ["Si", 0.0046, 0.0029, 0.0878], ["Ge", 0.2468, 0.2493, 0.0847], ["Si", 0.0009, 0.5048, 0.0872], ["Ge", 0.2436, 0.7509, 0.088], ["Si", 0.4991, 0.0029, 0.0882], ["Ge", 0.755, 0.2438, 0.0898], ["Si", 0.5032, 0.4994, 0.0885], ["Ge", 0.7437, 0.746, 0.0879], ["Si", 0.1162, 0.3795, 0.0421], ["Ge", 0.3854, 0.1255, 0.0375], ["Si", 0.1135, 0.871, 0.0412], ["Ge", 0.385, 0.6341, 0.0463], ["Si", 0.6234, 0.3638, 0.0475], ["Ge", 0.9022, 0.1444, 0.043], ["Si", 0.6151, 0.8731, 0.046], ["Ge", 0.8752, 0.6286, 0.0403], ["Si", 0.9921, 0.3029, 0.986], ["Ge", 0.271, 0.9671, 0.9984], ["Si", 0.9543, 0.7889, 0.9964], ["Ge", 0.2558, 0.5115, 0.0037], ["Si", 0.5568, 0.2136, 0.999], ["Ge", 0.7598, 0.0031, 0.0151], ["Si", 0.4867, 0.7661, 0.9982], ["Ge", 0.7558, 0.473, 0.002], ["O", 0.9991, 0.3594, 0.707], ["O", 0.8621, 0.1893, 0.8275], ["O", 0.6981, 0.6183, 0.5714], ["Zr", 0.4465, 0.9797, 0.7445], ["Zr", 0.9987, 0.1741, 0.7091], ["O", 0.556, 0.6925, 0.9625], ["O", 0.6429, 0.7274, 0.7191], ["O", 0.293, 0.6213, 0.8172], ["O", 0.1831, 0.5138, 0.7174], ["O", 0.3163, 0.026, 0.64], ["O", 0.2516, 0.8202, 0.6133], ["Zr", 0.5408, 0.6237, 0.5378], ["O", 0.5245, 0.439, 0.5589], ["O", 0.4625, 0.2035, 0.5415], ["Zr", 0.122, 0.3897, 0.5696], ["Zr", 0.5369, 0.4383, 0.659], ["Zr", 0.177, 0.1619, 0.9147], ["O", 0.949, 0.5237, 0.557], ["Zr", 0.136, 0.42, 0.6664], ["O", 0.4098, 0.706, 0.5715], ["O", 0.8895, 0.4029, 0.8932], ["O", 0.5778, 0.2467, 0.8649], ["O", 0.0779, 0.56, 0.8943], ["O", 0.1749, 0.2144, 0.6825], ["Zr", 0.863, 0.5013, 0.6142], ["O", 0.4327, 0.4043, 0.7829], ["Zr", 0.1349, 0.7372, 0.8261], ["O", 0.1504, 0.1109, 0.8553], ["O", 0.6298, 0.3628, 0.7026], ["O", 0.4669, 0.5196, 0.487], ["Zr", 0.5501, 0.4111, 0.8369], ["O", 0.0741, 0.0459, 0.5905], ["O", 0.003, 0.2462, 0.5507], ["O", 0.2372, 0.3359, 0.6179], ["Zr", 0.219, 0.6689, 0.5755], ["Zr", 0.9746, 0.506, 0.7478], ["O", 0.4896, 0.1366, 0.7828], ["Zr", 0.3307, 0.8746, 0.9006], ["O", 0.8381, 0.71, 0.625], ["O", 0.8223, 0.5947, 0.7522], ["O", 0.6512, 0.1071, 0.9877], ["Si", 0.4333, 0.0594, 0.5331], ["O", 0.0466, 0.4174, 0.9561], ["O", 0.8402, 0.1903, 0.7437], ["Zr", 0.8238, 0.8331, 0.846], ["O", 0.4125, 0.0256, 0.8833], ["O", 0.6571, 0.5823, 0.4447], ["Zr", 0.348, 0.2066, 0.6563], ["O", 0.0961, 0.8581, 0.7789], ["O", 0.3682, 0.4257, 0.9765], ["O", 0.4826, 0.9802, 0.5728], ["O", 0.1497, 0.5508, 0.6156], ["O", 0.0895, 0.9888, 0.7036], ["O", 0.2077, 0.6187, 0.9644], ["O", 0.2906, 0.0369, 0.5284], ["Si", 0.9335, 0.7243, 0.6659], ["O", 0.7717, 0.8108, 0.7847], ["O", 0.3938, 0.3586, 0.6959], ["O", 0.9983, 0.7255, 0.9523], ["Si", 0.9724, 0.6266, 0.519], ["Zr", 0.1241, 0.107, 0.5314], ["O", 0.5414, 0.2855, 0.9526], ["Zr", 0.4378, 0.743, 0.819], ["O", 0.8775, 0.3881, 0.4581], ["Zr", 0.3754, 0.3723, 0.5218], ["O", 0.8542, 0.8907, 0.9855], ["O", 0.5084, 0.9155, 0.8018], ["O", 0.8431, 0.3397, 0.9796], ["Zr", 0.068, 0.2332, 0.8214], ["O", 0.4625, 0.7598, 0.8871], ["Si", 0.8113, 0.2703, 0.785], ["O", 0.0717, 0.1059, 0.7702], ["O", 0.5978, 0.7841, 0.6231], ["O", 0.9929, 0.3707, 0.6221], ["O", 0.35, 0.3206, 0.4628], ["O", 0.4614, 0.1313, 0.7038], ["O", 0.6865, 0.4682, 0.8714], ["O", 0.0402, 0.5464, 0.4814], ["Zr", 0.6307, 0.272, 0.5627], ["O", 0.099, 0.3216, 0.8799], ["O", 0.1762, 0.7626, 0.8981], ["O", 0.1422, 0.1436, 0.4577], ["Zr", 0.532, 0.0779, 0.8422], ["Zr", 0.6007, 0.6262, 0.9029], ["Si", 0.7735, 0.7297, 0.7425], ["Zr", 0.5134, 0.2818, 0.7412], ["O", 0.9199, 0.371, 0.789], ["O", 0.3228, 0.259, 0.92], ["O", 0.9609, 0.5783, 0.674], ["O", 0.2218, 0.2728, 0.5348], ["O", 0.7403, 0.136, 0.5781], ["O", 0.9244, 0.1255, 0.6557], ["O", 0.0483, 0.1907, 0.9586], ["Zr", 0.1403, 0.9552, 0.6399], ["O", 0.722, 0.7407, 0.8857], ["O", 0.7951, 0.169, 0.9074], ["O", 0.5005, 0.2847, 0.6249], ["O", 0.693, 0.4982, 0.9504], ["O", 0.4614, 0.8587, 0.6873], ["O", 0.4597, 0.4501, 0.8972], ["Zr", 0.8915, 0.1989, 0.5999], ["O", 0.2291, 0.0005, 0.9438], ["O", 0.3734, 0.8705, 0.454], ["O", 0.0405, 0.8036, 0.648], ["O", 0.0745, 0.7114, 0.5407], ["Si", 0.1329, 0.9777, 0.7539], ["Si", 0.1137, 0.6643, 0.9289], ["Zr", 0.735, 0.3403, 0.914], ["O", 0.015, 0.0, 0.4947], ["O", 0.9155, 0.984, 0.8676], ["Si", 0.0258, 0.4269, 0.9051], ["O", 0.6128, 0.7476, 0.5005], ["O", 0.6728, 0.3179, 0.7885], ["O", 0.2553, 0.5043, 0.5428], ["Si", 0.8195, 0.0911, 0.8659], ["O", 0.9689, 0.741, 0.8469], ["O", 0.8675, 0.7833, 0.7065], ["Si", 0.4995, 0.7232, 0.7077], ["Zr", 0.431, 0.868, 0.6176], ["O", 0.5416, 0.6005, 0.8347], ["O", 0.2783, 0.9891, 0.7531], ["O", 0.6907, 0.5533, 0.6459], ["Si", 0.6928, 0.6803, 0.6182], ["O", 0.2896, 0.8468, 0.8374], ["O", 0.6927, 0.2832, 0.5028], ["O", 0.4659, 0.6087, 0.6784], ["O", 0.3812, 0.8544, 0.9755], ["O", 0.7687, 0.3542, 0.6004], ["Si", 0.4186, 0.3592, 0.9348], ["O", 0.1775, 0.3439, 0.7918], ["O", 0.7015, 0.0153, 0.8491], ["Zr", 0.2623, 0.4905, 0.7745], ["O", 0.5108, 0.0314, 0.4896], ["O", 0.8543, 0.689, 0.4987], ["O", 0.0874, 0.585, 0.7878], ["O", 0.4274, 0.7323, 0.7526]]}, "definitions": "The barrier for holes is the channel's valence edge less the insulator's, and that for electrons is the insulator's conduction edge less the channel's. By our own rule, the glass's valence edge passes over one filled level for every 20 anions, which in oxides usually puts it 0.2 to 0.7 eV under the highest, and with nitrogen can put it further. Its conduction edge passes over up to as many empty levels that are spread over fewer than ten atoms.", "run_times": ["r²SCAN and HSE06 on the channel's crystal in our DFT code (8 atoms): 40 s on 16 vCPUs (AMD EPYC).", "melt, quench and vibrations of the glass with PET-MAD, 6 runs (102 atoms): 1,764 to 1,959 s each on 4 vCPUs (AMD EPYC).", "r²SCAN relaxation of the glass in our DFT code, 6 runs (102 atoms): 129 to 312 s each on 16 vCPUs (AMD EPYC, Intel Xeon).", "levels of the glass in our DFT code, once with HSE06 and twice with dielectric-dependent PBE0, 6 runs (102 atoms): 191 to 314 s each on 16 vCPUs (AMD EPYC, Intel Xeon).", "melt and quench of the insulator on the channel with PET-MAD, 10 runs (224 atoms): 493 to 1,827 s each on 16 vCPUs (AMD EPYC, Intel Xeon).", "r²SCAN relaxation of the stack in our DFT code, 10 runs (224 atoms): 147 to 304 s each on 16 vCPUs (AMD EPYC, Intel Xeon)."]}